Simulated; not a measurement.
{"series": "dissociative adsorption, as the crystal changes (reaction: NH₃(g) → NH₂* + H*; face: (001)-2×1; cover of the other sites: H; site: the two atoms of one dimer)", "what_changes": "the crystal", "about": "These values are gathered from the members' own records, and the series may have further members that aren't given here. A pair of members is compared in the methods that have both. The methods disagree on it if two put it in opposite orders, each by more than any stated margin, and it's otherwise too close to tell if one is within that margin. Signs are counted likewise. A percentage is null where the mean size is within the margin. Agreement between methods doesn't show that they're right.", "quantities": [{"quantity": "the barrier from the lowest earlier minimum on the surface to the saddle, in eV", "methods_and_checks": [{"for": ["3C-SiC, at the two atoms of one dimer (bare Si and bare Si)"], "about": "Plane-wave PAW DFT on slabs in the DFT code, with no zero-point terms. A learned potential proposed the structures, r²SCAN+rVV10 converged them, and any other method is a single point on those. This sort of step missed our check against measurements. Against 3 measured activation energies of hydrides' and HCl's sticking on Si(001) and Ge(001), with zero-point terms added and the lowest of our mechanisms for each, r²SCAN+rVV10 was off by 0.33 eV on average (98% of their mean size), and too low in each. On the same structures the error was 0.26 eV (77%) in HSE06-D3(BJ), 0.21 eV (62%) in rev-vdW-DF2, 0.19 eV (57%) in RPBE. An apparent activation energy of sticking is only a rough measure of the saddle's energy from the gas. RPBE has no dispersion term, so can put a state that dispersion binds, as it does a large adsorbed molecule, far too high. The methods' agreement is therefore also counted without it."}, {"for": ["Ge, at the two atoms of one dimer (bare Ge and bare Ge)", "Si, at the two atoms of one dimer (bare Si and bare Si)", "diamond, at the two atoms of one dimer (bare C and bare C)"], "about": "Plane-wave PAW DFT on slabs in the DFT code, with no zero-point terms. A learned potential proposed the structures, r²SCAN+rVV10 converged them, and any other method is a single point on those. This sort of step missed our check against measurements. Against 3 measured activation energies of hydrides' and HCl's sticking on Si(001) and Ge(001), with zero-point terms added and the lowest of our mechanisms for each, r²SCAN+rVV10 was off by 0.33 eV on average (98% of their mean size), and too low in each. On the same structures the error was 0.26 eV (77%) in HSE06-D3(BJ), 0.21 eV (62%) in rev-vdW-DF2, 0.19 eV (57%) in RPBE. An apparent activation energy of sticking is only a rough measure of the saddle's energy from the gas. RPBE has no dispersion term, so can put a state that dispersion binds, as it does a large adsorbed molecule, far too high. The methods' agreement is therefore also counted without it. A value “on a cluster” is a hybrid's on the slab, corrected to the named method on a cluster that is cut from it, and so isn't independent of that hybrid's."}], "members": [{"member": "3C-SiC, at the two atoms of one dimer (bare Si and bare Si)", "r²SCAN+rVV10": 0.8, "HSE06-D3(BJ)": 0.87, "rev-vdW-DF2": 0.79, "RPBE": 0.78}, {"member": "Ge, at the two atoms of one dimer (bare Ge and bare Ge)", "r²SCAN+rVV10": 1.2, "HSE06-D3(BJ)": 1.32, "rev-vdW-DF2": 1.27, "RPBE": 1.32, "ωB97M-V on a cluster": 1.45}, {"member": "Si, at the two atoms of one dimer (bare Si and bare Si)", "r²SCAN+rVV10": 0.79, "CCSD(T) on a cluster": 0.99, "HSE06-D3(BJ)": 0.9, "rev-vdW-DF2": 0.77, "RPBE": 0.79, "ωB97M-V on a cluster": 1.03}, {"member": "diamond, at the two atoms of one dimer (bare C and bare C)", "r²SCAN+rVV10": 0.55, "CCSD(T) on a cluster": 0.79, "HSE06-D3(BJ)": 0.61, "rev-vdW-DF2": 0.53, "RPBE": 0.9, "ωB97M-V": 0.62}], "agreement": {"margin": 0.03, "all methods but RPBE and ωB97M-V on a cluster and CCSD(T) on a cluster": {"on_each_member's_sign": {"agree": 4, "disagree": 0}, "on_each_pair's_order": {"agree": 5, "disagree": 0, "too_close_to_tell": 1}}, "all methods": {"on_each_member's_sign": {"agree": 4, "disagree": 0}, "on_each_pair's_order": {"agree": 3, "disagree": 2, "too_close_to_tell": 1}}, "HSE06-D3(BJ) against r²SCAN+rVV10": {"on_each_member's_sign": {"agree": 4, "disagree": 0}, "on_each_pair's_order": {"agree": 5, "disagree": 0, "too_close_to_tell": 1}, "mean_difference": 0.09, "mean_absolute_difference_as_percent_of_the_mean_size": 10.8, "mean_absolute_difference_in_changes_between_members_as_percent_of_their_mean_size": 11.2}, "rev-vdW-DF2 against r²SCAN+rVV10": {"on_each_member's_sign": {"agree": 4, "disagree": 0}, "on_each_pair's_order": {"agree": 5, "disagree": 0, "too_close_to_tell": 1}, "mean_difference": 0.005, "mean_absolute_difference_as_percent_of_the_mean_size": 3.6, "mean_absolute_difference_in_changes_between_members_as_percent_of_their_mean_size": 14.3}, "RPBE against r²SCAN+rVV10": {"on_each_member's_sign": {"agree": 4, "disagree": 0}, "on_each_pair's_order": {"agree": 3, "disagree": 2, "too_close_to_tell": 1}, "mean_difference": 0.113, "mean_absolute_difference_as_percent_of_the_mean_size": 14.7, "mean_absolute_difference_in_changes_between_members_as_percent_of_their_mean_size": 62.8}, "ωB97M-V on a cluster against r²SCAN+rVV10": {"on_each_member's_sign": {"agree": 2, "disagree": 0}, "on_each_pair's_order": {"agree": 1, "disagree": 0}, "mean_difference": 0.245, "mean_absolute_difference_as_percent_of_the_mean_size": 24.6, "mean_absolute_difference_in_changes_between_members_as_percent_of_their_mean_size": 2.4}, "CCSD(T) on a cluster against r²SCAN+rVV10": {"on_each_member's_sign": {"agree": 2, "disagree": 0}, "on_each_pair's_order": {"agree": 1, "disagree": 0}, "mean_difference": 0.22, "mean_absolute_difference_as_percent_of_the_mean_size": 32.8, "mean_absolute_difference_in_changes_between_members_as_percent_of_their_mean_size": 16.7}}}, {"quantity": "the largest rise on the whole way from the reactants to the products, any desorption included, in eV", "methods_and_checks": [{"for": ["3C-SiC, at the two atoms of one dimer (bare Si and bare Si)"], "about": "Plane-wave PAW DFT on slabs in the DFT code, with no zero-point terms. A learned potential proposed the structures, r²SCAN+rVV10 converged them, and any other method is a single point on those. This sort of step missed our check against measurements. Against 3 measured activation energies of hydrides' and HCl's sticking on Si(001) and Ge(001), with zero-point terms added and the lowest of our mechanisms for each, r²SCAN+rVV10 was off by 0.33 eV on average (98% of their mean size), and too low in each. On the same structures the error was 0.26 eV (77%) in HSE06-D3(BJ), 0.21 eV (62%) in rev-vdW-DF2, 0.19 eV (57%) in RPBE. An apparent activation energy of sticking is only a rough measure of the saddle's energy from the gas. RPBE has no dispersion term, so can put a state that dispersion binds, as it does a large adsorbed molecule, far too high. The methods' agreement is therefore also counted without it."}, {"for": ["Ge, at the two atoms of one dimer (bare Ge and bare Ge)", "Si, at the two atoms of one dimer (bare Si and bare Si)", "diamond, at the two atoms of one dimer (bare C and bare C)"], "about": "Plane-wave PAW DFT on slabs in the DFT code, with no zero-point terms. A learned potential proposed the structures, r²SCAN+rVV10 converged them, and any other method is a single point on those. This sort of step missed our check against measurements. Against 3 measured activation energies of hydrides' and HCl's sticking on Si(001) and Ge(001), with zero-point terms added and the lowest of our mechanisms for each, r²SCAN+rVV10 was off by 0.33 eV on average (98% of their mean size), and too low in each. On the same structures the error was 0.26 eV (77%) in HSE06-D3(BJ), 0.21 eV (62%) in rev-vdW-DF2, 0.19 eV (57%) in RPBE. An apparent activation energy of sticking is only a rough measure of the saddle's energy from the gas. RPBE has no dispersion term, so can put a state that dispersion binds, as it does a large adsorbed molecule, far too high. The methods' agreement is therefore also counted without it. A value “on a cluster” is a hybrid's on the slab, corrected to the named method on a cluster that is cut from it, and so isn't independent of that hybrid's."}], "members": [{"member": "3C-SiC, at the two atoms of one dimer (bare Si and bare Si)", "r²SCAN+rVV10": 0.8, "HSE06-D3(BJ)": 0.87, "rev-vdW-DF2": 0.79, "RPBE": 0.78}, {"member": "Ge, at the two atoms of one dimer (bare Ge and bare Ge)", "r²SCAN+rVV10": 1.2, "HSE06-D3(BJ)": 1.32, "rev-vdW-DF2": 1.27, "RPBE": 1.32, "ωB97M-V on a cluster": 1.45}, {"member": "Si, at the two atoms of one dimer (bare Si and bare Si)", "r²SCAN+rVV10": 0.79, "CCSD(T) on a cluster": 0.99, "HSE06-D3(BJ)": 0.9, "rev-vdW-DF2": 0.77, "RPBE": 0.79, "ωB97M-V on a cluster": 1.03}, {"member": "diamond, at the two atoms of one dimer (bare C and bare C)", "r²SCAN+rVV10": 0.55, "CCSD(T) on a cluster": 0.79, "HSE06-D3(BJ)": 0.61, "rev-vdW-DF2": 0.53, "RPBE": 0.9, "ωB97M-V": 0.62}], "agreement": {"margin": 0.03, "all methods but RPBE and ωB97M-V on a cluster and CCSD(T) on a cluster": {"on_each_member's_sign": {"agree": 4, "disagree": 0}, "on_each_pair's_order": {"agree": 5, "disagree": 0, "too_close_to_tell": 1}}, "all methods": {"on_each_member's_sign": {"agree": 4, "disagree": 0}, "on_each_pair's_order": {"agree": 3, "disagree": 2, "too_close_to_tell": 1}}, "HSE06-D3(BJ) against r²SCAN+rVV10": {"on_each_member's_sign": {"agree": 4, "disagree": 0}, "on_each_pair's_order": {"agree": 5, "disagree": 0, "too_close_to_tell": 1}, "mean_difference": 0.09, "mean_absolute_difference_as_percent_of_the_mean_size": 10.8, "mean_absolute_difference_in_changes_between_members_as_percent_of_their_mean_size": 11.2}, "rev-vdW-DF2 against r²SCAN+rVV10": {"on_each_member's_sign": {"agree": 4, "disagree": 0}, "on_each_pair's_order": {"agree": 5, "disagree": 0, "too_close_to_tell": 1}, "mean_difference": 0.005, "mean_absolute_difference_as_percent_of_the_mean_size": 3.6, "mean_absolute_difference_in_changes_between_members_as_percent_of_their_mean_size": 14.3}, "RPBE against r²SCAN+rVV10": {"on_each_member's_sign": {"agree": 4, "disagree": 0}, "on_each_pair's_order": {"agree": 3, "disagree": 2, "too_close_to_tell": 1}, "mean_difference": 0.113, "mean_absolute_difference_as_percent_of_the_mean_size": 14.7, "mean_absolute_difference_in_changes_between_members_as_percent_of_their_mean_size": 62.8}, "ωB97M-V on a cluster against r²SCAN+rVV10": {"on_each_member's_sign": {"agree": 2, "disagree": 0}, "on_each_pair's_order": {"agree": 1, "disagree": 0}, "mean_difference": 0.245, "mean_absolute_difference_as_percent_of_the_mean_size": 24.6, "mean_absolute_difference_in_changes_between_members_as_percent_of_their_mean_size": 2.4}, "CCSD(T) on a cluster against r²SCAN+rVV10": {"on_each_member's_sign": {"agree": 2, "disagree": 0}, "on_each_pair's_order": {"agree": 1, "disagree": 0}, "mean_difference": 0.22, "mean_absolute_difference_as_percent_of_the_mean_size": 32.8, "mean_absolute_difference_in_changes_between_members_as_percent_of_their_mean_size": 16.7}}}, {"quantity": "the saddle's energy from the gas, in eV", "methods_and_checks": [{"for": ["3C-SiC, at the two atoms of one dimer (bare Si and bare Si)"], "about": "Plane-wave PAW DFT on slabs in the DFT code, with no zero-point terms. A learned potential proposed the structures, r²SCAN+rVV10 converged them, and any other method is a single point on those. This sort of step missed our check against measurements. Against 3 measured activation energies of hydrides' and HCl's sticking on Si(001) and Ge(001), with zero-point terms added and the lowest of our mechanisms for each, r²SCAN+rVV10 was off by 0.33 eV on average (98% of their mean size), and too low in each. On the same structures the error was 0.26 eV (77%) in HSE06-D3(BJ), 0.21 eV (62%) in rev-vdW-DF2, 0.19 eV (57%) in RPBE. An apparent activation energy of sticking is only a rough measure of the saddle's energy from the gas. RPBE has no dispersion term, so can put a state that dispersion binds, as it does a large adsorbed molecule, far too high. The methods' agreement is therefore also counted without it."}, {"for": ["Ge, at the two atoms of one dimer (bare Ge and bare Ge)", "Si, at the two atoms of one dimer (bare Si and bare Si)", "diamond, at the two atoms of one dimer (bare C and bare C)"], "about": "Plane-wave PAW DFT on slabs in the DFT code, with no zero-point terms. A learned potential proposed the structures, r²SCAN+rVV10 converged them, and any other method is a single point on those. This sort of step missed our check against measurements. Against 3 measured activation energies of hydrides' and HCl's sticking on Si(001) and Ge(001), with zero-point terms added and the lowest of our mechanisms for each, r²SCAN+rVV10 was off by 0.33 eV on average (98% of their mean size), and too low in each. On the same structures the error was 0.26 eV (77%) in HSE06-D3(BJ), 0.21 eV (62%) in rev-vdW-DF2, 0.19 eV (57%) in RPBE. An apparent activation energy of sticking is only a rough measure of the saddle's energy from the gas. RPBE has no dispersion term, so can put a state that dispersion binds, as it does a large adsorbed molecule, far too high. The methods' agreement is therefore also counted without it. A value “on a cluster” is a hybrid's on the slab, corrected to the named method on a cluster that is cut from it, and so isn't independent of that hybrid's."}], "members": [{"member": "3C-SiC, at the two atoms of one dimer (bare Si and bare Si)", "r²SCAN+rVV10": -0.98, "HSE06-D3(BJ)": -1.01, "rev-vdW-DF2": -0.8, "RPBE": -0.3}, {"member": "Ge, at the two atoms of one dimer (bare Ge and bare Ge)", "r²SCAN+rVV10": 0.07, "HSE06-D3(BJ)": 0.2, "rev-vdW-DF2": 0.29, "RPBE": 0.67, "ωB97M-V on a cluster": 0.28}, {"member": "Si, at the two atoms of one dimer (bare Si and bare Si)", "r²SCAN+rVV10": -0.62, "CCSD(T) on a cluster": -0.36, "HSE06-D3(BJ)": -0.53, "rev-vdW-DF2": -0.51, "RPBE": -0.13, "ωB97M-V on a cluster": -0.43}, {"member": "diamond, at the two atoms of one dimer (bare C and bare C)", "r²SCAN+rVV10": 0.32, "CCSD(T) on a cluster": 0.56, "HSE06-D3(BJ)": 0.38, "rev-vdW-DF2": 0.31, "RPBE": 0.89, "ωB97M-V": 0.39}], "agreement": {"margin": 0.03, "all methods but RPBE and ωB97M-V on a cluster and CCSD(T) on a cluster": {"on_each_member's_sign": {"agree": 4, "disagree": 0}, "on_each_pair's_order": {"agree": 5, "disagree": 0, "too_close_to_tell": 1}}, "all methods": {"on_each_member's_sign": {"agree": 4, "disagree": 0}, "on_each_pair's_order": {"agree": 5, "disagree": 0, "too_close_to_tell": 1}}, "HSE06-D3(BJ) against r²SCAN+rVV10": {"on_each_member's_sign": {"agree": 4, "disagree": 0}, "on_each_pair's_order": {"agree": 6, "disagree": 0}, "mean_difference": 0.0625, "mean_absolute_difference_as_percent_of_the_mean_size": 15.6, "mean_absolute_difference_in_changes_between_members_as_percent_of_their_mean_size": 11.1}, "rev-vdW-DF2 against r²SCAN+rVV10": {"on_each_member's_sign": {"agree": 4, "disagree": 0}, "on_each_pair's_order": {"agree": 5, "disagree": 0, "too_close_to_tell": 1}, "mean_difference": 0.125, "mean_absolute_difference_as_percent_of_the_mean_size": 26.1, "mean_absolute_difference_in_changes_between_members_as_percent_of_their_mean_size": 16.6}, "RPBE against r²SCAN+rVV10": {"on_each_member's_sign": {"agree": 4, "disagree": 0}, "on_each_pair's_order": {"agree": 6, "disagree": 0}, "mean_difference": 0.585, "mean_absolute_difference_as_percent_of_the_mean_size": 117.6, "mean_absolute_difference_in_changes_between_members_as_percent_of_their_mean_size": 13.1}, "ωB97M-V on a cluster against r²SCAN+rVV10": {"on_each_member's_sign": {"agree": 2, "disagree": 0}, "on_each_pair's_order": {"agree": 1, "disagree": 0}, "mean_difference": 0.2, "mean_absolute_difference_as_percent_of_the_mean_size": 58.0, "mean_absolute_difference_in_changes_between_members_as_percent_of_their_mean_size": 2.9}, "CCSD(T) on a cluster against r²SCAN+rVV10": {"on_each_member's_sign": {"agree": 2, "disagree": 0}, "on_each_pair's_order": {"agree": 1, "disagree": 0}, "mean_difference": 0.25, "mean_absolute_difference_as_percent_of_the_mean_size": 53.2, "mean_absolute_difference_in_changes_between_members_as_percent_of_their_mean_size": 2.1}}}, {"quantity": "the adsorption energy, in eV", "methods_and_checks": [{"for": ["3C-SiC, at the two atoms of one dimer (bare Si and bare Si)"], "about": "Plane-wave PAW DFT on slabs in the DFT code, with no zero-point terms. A learned potential proposed the structures, r²SCAN+rVV10 converged them, and any other method is a single point on those. This sort of step missed our check against measurements. Against 3 measured activation energies of hydrides' and HCl's sticking on Si(001) and Ge(001), with zero-point terms added and the lowest of our mechanisms for each, r²SCAN+rVV10 was off by 0.33 eV on average (98% of their mean size), and too low in each. On the same structures the error was 0.26 eV (77%) in HSE06-D3(BJ), 0.21 eV (62%) in rev-vdW-DF2, 0.19 eV (57%) in RPBE. An apparent activation energy of sticking is only a rough measure of the saddle's energy from the gas. RPBE has no dispersion term, so can put a state that dispersion binds, as it does a large adsorbed molecule, far too high. The methods' agreement is therefore also counted without it."}, {"for": ["Ge, at the two atoms of one dimer (bare Ge and bare Ge)", "Si, at the two atoms of one dimer (bare Si and bare Si)", "diamond, at the two atoms of one dimer (bare C and bare C)"], "about": "Plane-wave PAW DFT on slabs in the DFT code, with no zero-point terms. A learned potential proposed the structures, r²SCAN+rVV10 converged them, and any other method is a single point on those. This sort of step missed our check against measurements. Against 3 measured activation energies of hydrides' and HCl's sticking on Si(001) and Ge(001), with zero-point terms added and the lowest of our mechanisms for each, r²SCAN+rVV10 was off by 0.33 eV on average (98% of their mean size), and too low in each. On the same structures the error was 0.26 eV (77%) in HSE06-D3(BJ), 0.21 eV (62%) in rev-vdW-DF2, 0.19 eV (57%) in RPBE. An apparent activation energy of sticking is only a rough measure of the saddle's energy from the gas. RPBE has no dispersion term, so can put a state that dispersion binds, as it does a large adsorbed molecule, far too high. The methods' agreement is therefore also counted without it. A value “on a cluster” is a hybrid's on the slab, corrected to the named method on a cluster that is cut from it, and so isn't independent of that hybrid's."}], "members": [{"member": "3C-SiC, at the two atoms of one dimer (bare Si and bare Si)", "r²SCAN+rVV10": -1.79, "HSE06-D3(BJ)": -1.88, "rev-vdW-DF2": -1.59, "RPBE": -1.09}, {"member": "Ge, at the two atoms of one dimer (bare Ge and bare Ge)", "r²SCAN+rVV10": -1.13, "HSE06-D3(BJ)": -1.12, "rev-vdW-DF2": -0.97, "RPBE": -0.64, "ωB97M-V on a cluster": -1.17}, {"member": "Si, at the two atoms of one dimer (bare Si and bare Si)", "r²SCAN+rVV10": -1.41, "CCSD(T) on a cluster": -1.35, "HSE06-D3(BJ)": -1.43, "rev-vdW-DF2": -1.28, "RPBE": -0.92, "ωB97M-V on a cluster": -1.47}, {"member": "diamond, at the two atoms of one dimer (bare C and bare C)", "r²SCAN+rVV10": -0.23, "CCSD(T) on a cluster": -0.22, "HSE06-D3(BJ)": -0.23, "rev-vdW-DF2": -0.21, "RPBE": 0.0, "ωB97M-V": -0.23}], "agreement": {"margin": 0.03, "all methods but RPBE and ωB97M-V on a cluster and CCSD(T) on a cluster": {"on_each_member's_sign": {"agree": 4, "disagree": 0}, "on_each_pair's_order": {"agree": 6, "disagree": 0}}, "all methods": {"on_each_member's_sign": {"agree": 3, "disagree": 0, "too_close_to_tell": 1}, "on_each_pair's_order": {"agree": 6, "disagree": 0}}, "HSE06-D3(BJ) against r²SCAN+rVV10": {"on_each_member's_sign": {"agree": 4, "disagree": 0}, "on_each_pair's_order": {"agree": 6, "disagree": 0}, "mean_difference": -0.025, "mean_absolute_difference_as_percent_of_the_mean_size": 2.6, "mean_absolute_difference_in_changes_between_members_as_percent_of_their_mean_size": 6.5}, "rev-vdW-DF2 against r²SCAN+rVV10": {"on_each_member's_sign": {"agree": 4, "disagree": 0}, "on_each_pair's_order": {"agree": 6, "disagree": 0}, "mean_difference": 0.127, "mean_absolute_difference_as_percent_of_the_mean_size": 11.2, "mean_absolute_difference_in_changes_between_members_as_percent_of_their_mean_size": 11.5}, "RPBE against r²SCAN+rVV10": {"on_each_member's_sign": {"agree": 3, "disagree": 0, "too_close_to_tell": 1}, "on_each_pair's_order": {"agree": 6, "disagree": 0}, "mean_difference": 0.477, "mean_absolute_difference_as_percent_of_the_mean_size": 41.9, "mean_absolute_difference_in_changes_between_members_as_percent_of_their_mean_size": 28.4}, "ωB97M-V on a cluster against r²SCAN+rVV10": {"on_each_member's_sign": {"agree": 2, "disagree": 0}, "on_each_pair's_order": {"agree": 1, "disagree": 0}, "mean_difference": -0.05, "mean_absolute_difference_as_percent_of_the_mean_size": 3.9, "mean_absolute_difference_in_changes_between_members_as_percent_of_their_mean_size": 7.1}, "CCSD(T) on a cluster against r²SCAN+rVV10": {"on_each_member's_sign": {"agree": 2, "disagree": 0}, "on_each_pair's_order": {"agree": 1, "disagree": 0}, "mean_difference": 0.035, "mean_absolute_difference_as_percent_of_the_mean_size": 4.3, "mean_absolute_difference_in_changes_between_members_as_percent_of_their_mean_size": 4.2}}}, {"quantity": "the reaction energy, in eV", "methods_and_checks": [{"for": ["3C-SiC, at the two atoms of one dimer (bare Si and bare Si)"], "about": "Plane-wave PAW DFT on slabs in the DFT code, with no zero-point terms. A learned potential proposed the structures, r²SCAN+rVV10 converged them, and any other method is a single point on those. This sort of step missed our check against measurements. Against 3 measured activation energies of hydrides' and HCl's sticking on Si(001) and Ge(001), with zero-point terms added and the lowest of our mechanisms for each, r²SCAN+rVV10 was off by 0.33 eV on average (98% of their mean size), and too low in each. On the same structures the error was 0.26 eV (77%) in HSE06-D3(BJ), 0.21 eV (62%) in rev-vdW-DF2, 0.19 eV (57%) in RPBE. An apparent activation energy of sticking is only a rough measure of the saddle's energy from the gas. RPBE has no dispersion term, so can put a state that dispersion binds, as it does a large adsorbed molecule, far too high. The methods' agreement is therefore also counted without it."}, {"for": ["Ge, at the two atoms of one dimer (bare Ge and bare Ge)", "Si, at the two atoms of one dimer (bare Si and bare Si)", "diamond, at the two atoms of one dimer (bare C and bare C)"], "about": "Plane-wave PAW DFT on slabs in the DFT code, with no zero-point terms. A learned potential proposed the structures, r²SCAN+rVV10 converged them, and any other method is a single point on those. This sort of step missed our check against measurements. Against 3 measured activation energies of hydrides' and HCl's sticking on Si(001) and Ge(001), with zero-point terms added and the lowest of our mechanisms for each, r²SCAN+rVV10 was off by 0.33 eV on average (98% of their mean size), and too low in each. On the same structures the error was 0.26 eV (77%) in HSE06-D3(BJ), 0.21 eV (62%) in rev-vdW-DF2, 0.19 eV (57%) in RPBE. An apparent activation energy of sticking is only a rough measure of the saddle's energy from the gas. RPBE has no dispersion term, so can put a state that dispersion binds, as it does a large adsorbed molecule, far too high. The methods' agreement is therefore also counted without it. A value “on a cluster” is a hybrid's on the slab, corrected to the named method on a cluster that is cut from it, and so isn't independent of that hybrid's."}], "members": [{"member": "3C-SiC, at the two atoms of one dimer (bare Si and bare Si)", "r²SCAN+rVV10": -3.5, "HSE06-D3(BJ)": -3.56, "rev-vdW-DF2": -3.15, "RPBE": -2.66}, {"member": "Ge, at the two atoms of one dimer (bare Ge and bare Ge)", "r²SCAN+rVV10": -1.15, "HSE06-D3(BJ)": -1.08, "rev-vdW-DF2": -0.76, "RPBE": -0.47, "ωB97M-V on a cluster": -1.2}, {"member": "Si, at the two atoms of one dimer (bare Si and bare Si)", "r²SCAN+rVV10": -2.45, "CCSD(T) on a cluster": -2.39, "HSE06-D3(BJ)": -2.36, "rev-vdW-DF2": -2.2, "RPBE": -1.85, "ωB97M-V on a cluster": -2.5}, {"member": "diamond, at the two atoms of one dimer (bare C and bare C)", "r²SCAN+rVV10": -3.0, "HSE06-D3(BJ)": -3.09, "rev-vdW-DF2": -2.81, "RPBE": -2.17, "ωB97M-V": -3.12}], "agreement": {"margin": 0.03, "all methods but RPBE and ωB97M-V on a cluster and CCSD(T) on a cluster": {"on_each_member's_sign": {"agree": 4, "disagree": 0}, "on_each_pair's_order": {"agree": 6, "disagree": 0}}, "all methods": {"on_each_member's_sign": {"agree": 4, "disagree": 0}, "on_each_pair's_order": {"agree": 6, "disagree": 0}}, "HSE06-D3(BJ) against r²SCAN+rVV10": {"on_each_member's_sign": {"agree": 4, "disagree": 0}, "on_each_pair's_order": {"agree": 6, "disagree": 0}, "mean_difference": 0.0025, "mean_absolute_difference_as_percent_of_the_mean_size": 3.1, "mean_absolute_difference_in_changes_between_members_as_percent_of_their_mean_size": 8.8}, "rev-vdW-DF2 against r²SCAN+rVV10": {"on_each_member's_sign": {"agree": 4, "disagree": 0}, "on_each_pair's_order": {"agree": 6, "disagree": 0}, "mean_difference": 0.295, "mean_absolute_difference_as_percent_of_the_mean_size": 11.7, "mean_absolute_difference_in_changes_between_members_as_percent_of_their_mean_size": 9.2}, "RPBE against r²SCAN+rVV10": {"on_each_member's_sign": {"agree": 4, "disagree": 0}, "on_each_pair's_order": {"agree": 6, "disagree": 0}, "mean_difference": 0.738, "mean_absolute_difference_as_percent_of_the_mean_size": 29.2, "mean_absolute_difference_in_changes_between_members_as_percent_of_their_mean_size": 11.4}, "ωB97M-V on a cluster against r²SCAN+rVV10": {"on_each_member's_sign": {"agree": 2, "disagree": 0}, "on_each_pair's_order": {"agree": 1, "disagree": 0}, "mean_difference": -0.05, "mean_absolute_difference_as_percent_of_the_mean_size": 2.8, "mean_absolute_difference_in_changes_between_members_as_percent_of_their_mean_size": 0.0}}}]}